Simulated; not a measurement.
{"formula": "C13H10BF2N3", "space_group": "Cc", "property": "orbital make-up of the electronic states", "method": {"name": "r²SCAN+rVV10, with Löwdin's projections of the states", "program": "our DFT code", "known_error": "In our tests on 61 crystals, our DFT code and VASP agreed within 0.05 eV on a centre and 1 point on a share nine times in ten, but another choice of orbitals often changes a share by 10 to 60% of itself, and typically moves a centre by 0.1 eV, or by 0.3 for an early metal's d and 0.7 for a metal's p."}, "notes": ["Our DFT code projects the states on free atoms' orbitals, made orthogonal by Löwdin's method, and our own script averages over energy, so counts and shares are approximate.", "A shell's centre is the mean energy of the middle 80% of its filled states, over all its element's atoms, and its marks are the means around their 10% and 90% points. Its count includes its share of the bonds, so a formally empty shell has one too.", "Energies are from the valence-band top, and states are counted down to −12 eV. A shell may have gaps between its marks, so its centre is a mean and needn't be a level. Weight in a distant band can pull a mark far out, and the centre too.", "The shares of the highest filled and the lowest empty state are means over any states that are degenerate with them. Those within 0.3 eV can differ, since a flatter band nearby can outweigh that state.", "The rest of the states lies in shells that aren't named, such as most elements' outer s, or in no orbital, as between the atoms."], "caution": "Some of these results are doubtful; see the notes after them.", "values": {"filled_shells": {"C 2p": {"electrons_per_atom": 2.8, "centre_eV": -4.85, "lower_mark_eV": -9.5, "upper_mark_eV": -0.6}, "H 1s": {"electrons_per_atom": 0.7, "centre_eV": -6.68, "lower_mark_eV": -10.2, "upper_mark_eV": -4.2}, "B 2p": {"electrons_per_atom": 1.1, "centre_eV": -6.97, "lower_mark_eV": -9.6, "upper_mark_eV": -4.5}, "N 2p": {"electrons_per_atom": 3.5, "centre_eV": -5.78, "lower_mark_eV": -10.1, "upper_mark_eV": -1.2}, "F 2p": {"electrons_per_atom": 5.5, "centre_eV": -4.91, "lower_mark_eV": -7.5, "upper_mark_eV": -3.4}}, "shares_within_0.3_eV_of_the_valence_band_top_percent": {"C 2p": 98, "N 2p": 1, "the rest": 1}, "shares_within_0.3_eV_of_the_conduction_band_bottom_percent": {"C 2p": 88, "N 2p": 9, "F 2p": 1, "the rest": 2}, "shares_of_the_highest_filled_state_percent": {"C 2p": 98, "N 2p": 1, "the rest": 1}, "shares_of_the_lowest_empty_state_percent": {"C 2p": 88, "N 2p": 9, "the rest": 2}}, "structure": {"cell": {"a": 16.135, "b": 9.997, "c": 7.255, "beta": 110.16}, "sites": [["C", "4a", 0, 0.0269, 0], ["C", "4a", 0.0358, 0.0976, 0.5804], ["C", "4a", 0.121, 0.0742, 0.7089], ["C", "4a", 0.1353, 0.0634, 0.2075], ["C", "4a", 0.2168, 0.3781, 0.6262], ["C", "4a", 0.2771, 0.2765, 0.6367], ["C", "4a", 0.3333, 0.2422, 0.1468], ["C", "4a", 0.3521, 0.4626, 0.7754], ["C", "4a", 0.3547, 0.1076, 0.1422], ["C", "4a", 0.3615, 0.3285, 0.7312], ["C", "4a", 0.401, 0.3016, 0.3039], ["C", "4a", 0.4173, 0.4374, 0.3616], ["C", "4a", 0.4347, 0.087, 0.2946], ["H", "4a", 0.0023, 0.1926, 0.5505], ["H", "4a", 0.1457, 0.3788, 0.5673], ["H", "4a", 0.1664, 0.1473, 0.7976], ["H", "4a", 0.1926, 0.1218, 0.2876], ["H", "4a", 0.2337, 0.4238, 0.2215], ["H", "4a", 0.2607, 0.1754, 0.5861], ["H", "4a", 0.2777, 0.293, 0.0433], ["H", "4a", 0.3187, 0.0336, 0.0366], ["H", "4a", 0.4233, 0.2776, 0.7559], ["H", "4a", 0.4742, -0.0026, 0.335], ["B", "4a", 0.0498, 0.2755, 0.0608], ["N", "4a", 0.0633, 0.1238, 0.0831], ["N", "4a", 0.2626, 0.4891, 0.7073], ["N", "4a", 0.4624, 0.203, 0.3912], ["F", "4a", 0.0463, 0.3312, 0.2358], ["F", "4a", 0.1198, 0.3361, 0.0195]], "relaxed_in": "r²SCAN+rVV10", "starting_structure": "a measured one from the Crystallography Open Database"}, "ground_state": {"method": "r²SCAN+rVV10", "program": "our DFT code", "energy_above_hull_meV_per_atom": 216, "magnetic_order": "none"}, "notes_on_the_results": {"notes": ["What a shell has below the lowest energy that is counted, as in the 2s bands of N, O and F, is left out, so its count can be short. That limit may run through a band here, so the marks and centres of H 1s and N 2p may depend on it.", "The remaining notes are on the crystal's structure and ground state.", "In our tests on crystals of molecules, so narrow a gap in r²SCAN+rVV10 was typically 25 to 40% narrower than HSE06's, which may itself be too narrow."]}, "run_times": {"this_property": ["Our DFT code, r²SCAN+rVV10 single point with density of states (58 atoms, 36 k-points, 392-point k-mesh for the density of states): 4.9 min on 16 vCPUs (Intel Xeon)."]}}